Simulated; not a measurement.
{"formula": "Rh4Pt4Sb", "space_group": "I4/mmm", "property": "Bader charges", "method": {"name": "r²SCAN, with Bader's analysis of the density", "program": "our DFT code", "known_error": "In our tests on over 100 crystals, our DFT code's and VASP's mean charges of an element differed by 0.01 e in the median, and by about 0.3 e at most, in perchlorates, where our DFT code's match a calculation with all the electrons."}, "notes": ["A Bader charge is not an oxidation state: in a salt it's usually smaller, and in an alloy it also counts how the atoms share the space.", "Our own script averages the atoms' charges, and gives any maximum of the density on a bond between two like atoms of a non-metal or metalloid to those atoms.", "Electrons between the atoms, as in an electride, count as an atom's unless the density has a maximum there.", "The values leave out spin–orbit coupling."], "structure": {"cell": {"a": 8.328, "c": 3.894}, "sites": [["Rh", "8h", 0.3352, 0.3352, 0], ["Pt", "8i", 0.3315, 0, 0], ["Sb", "2a", 0, 0, 0]], "relaxed_in": "r²SCAN", "starting_structure": "a calculated one from the Alexandria database"}, "values": {"mean_charges_e": {"Rh": 0.03, "Pt": -0.27, "Sb": 0.97}, "mean_basin_volumes_Å3": {"Rh": 14.1, "Pt": 16.1, "Sb": 14.2}}, "ground_state": {"method": "r²SCAN", "program": "our DFT code", "energy_above_hull_meV_per_atom": 37, "magnetic_order": "none"}, "run_times": {"this_property": ["Our DFT code, r²SCAN single point with Bader charges (9 atoms, 648 k-points): 28 s on 4 vCPUs (AMD EPYC)."]}}